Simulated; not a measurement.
{"material": "amorphous Ge₃₀S₂₈Te₂₆Se₁₆", "family": "selector and phase-change alloys", "design": {"base": "Te", "second": "Se", "second_percent": 16, "third": "Ge", "third_percent": 30, "fourth": "S", "fourth_percent": 28}, "nominal_atomic_percent": {"Ge": 30.0, "S": 28.0, "Se": 16.0, "Te": 26.0}, "method": "One cell of this glass, which learned potentials quenched from the melt and DFT then relaxed. One cell's values scatter about the glass's. The melts were cooled under a load, which was chosen to bring six trial glasses near their measured densities. So fast a quench leaves more disorder than a real glass has, and the composition may really crystallise or unmix. VASP then calculated the cells in r²SCAN+rVV10 at one k-point, without spin. A cell counts as relaxed if no force is over 0.15 eV/Å. A learned potential proposes how the ions follow a strain or a field, and directions in which it slides are pinned. That can leave one cell's modulus a fifth too high. The moduli are Voigt's averages, an upper bound. Neighbours are counted within 0.4 Å of the sum of their covalent radii but not across four-membered rings, and their means are over the atoms. The mean bond length averages each kind of bond's median. The formation energy is from the elements' crystals and molecules, whose runs had their own cutoff and k-meshes, with no correction. The electrons' responses are plain r²SCAN's. The spectrum is of independent electrons on a finer mesh, with the empty bands raised by HSE06's shift. Tauc's line is fitted where α is 100,000 to 400,000 per cm. The index is at 1550 nm, from that spectrum alone. The index leaves out the defects' absorption, below the Tauc gap or under 0.25 eV in r²SCAN. A nearly gapless cell's index can be a fifth from the others'.", "check_against_measurements": {"summary": "Against measurements on chalcogenide films and glasses, this method's mean error, and its root-mean-square error in a change, were: density 3% low and 4% (32 cases, and 1 with no value); Young's modulus 14% low and 20% (32 cases); index 7% high and 11% (18 cases); dielectric constant κ 4% high and 24% (8 cases, and 2 with no value); Tauc gap 22% low and 29% (27 cases). Over amorphous materials of all sorts, they were 1% high and 2% for 50 bond lengths, and 1% high and 13% for 53 coordination numbers. Between like materials the Tauc gap did no better than predicting no change. There were too few cases to judge dielectric constant κ. No formation energy or thermal conductivity was compared.", "properties": {"density": {"bar": "met", "least_change_taken_as_resolved": "10%"}, "Young's modulus": {"bar": "missed, with an error in a change of 20%, against a bar of 13% and 44% for predicting no change", "least_change_taken_as_resolved": "22%"}, "refractive index": {"bar": "missed, with an error in a change of 11%, against a bar of 3.5% and 22% for predicting no change", "least_change_taken_as_resolved": "13%"}, "mean bond length": {"bar": "missed, with an error in a change of 2.7% among films, against a bar of 2% and 22% for predicting no change", "least_change_taken_as_resolved": "4%"}, "mean coordination number": {"bar": "missed, with an error in a change of 13% (15% among films), against a bar of 10% and 69% for predicting no change", "least_change_taken_as_resolved": "17%"}}, "failed": {"Tauc gap, between like materials": "an error in a change of 29%, against a bar of 9% and 24% for predicting no change"}}, "atoms_in_the_cell": {"Ge": 30, "S": 28, "Se": 16, "Te": 26}, "density_g_per_cm3": 4.201, "youngs_modulus_gpa": 24.122, "mean_coordination": 2.62, "mean_bond_length_angstrom": 2.42, "formation_energy_ev_per_atom": -0.155, "refractive_index": 2.838, "tauc_gap_ev": 1.061, "bulk_modulus_gpa": 15.297, "shear_modulus_gpa": 9.749, "hse06_gap_between_levels_at_gamma_ev": 0.978, "failures": ["It gave no response to a field. The electrons didn't reach self-consistency."], "structure_from_the_learned_potential": {"cubic_cell_side_angstrom": 14.459, "positions_angstrom": {"Ge": [[4.813, 12.351, 4.087], [10.098, 12.541, 10.457], [1.861, 5.25, 13.811], [13.054, 6.301, 5.736], [0.507, 8.235, 2.343], [10.021, 3.076, 3.551], [8.912, 3.986, 11.908], [5.795, 4.948, 10.708], [10.095, 7.182, 11.055], [4.491, 12.179, 7.695], [3.862, 9.341, 2.641], [13.248, 13.906, 2.523], [1.184, 11.394, 9.924], [0.659, 2.634, 1.623], [1.061, 2.726, 10.52], [13.517, 14.094, 9.972], [10.512, 14.027, 4.532], [6.286, 12.235, 10.798], [13.424, 2.306, 8.007], [4.349, 2.879, 13.43], [2.133, 8.787, 13.854], [2.24, 14.425, 3.046], [7.834, 6.914, 8.29], [4.301, 6.833, 8.287], [11.43, 8.899, 8.119], [0.939, 8.103, 8.419], [1.47, 4.914, 7.337], [7.06, 0.609, 12.675], [7.534, 13.312, 6.1], [8.522, 11.645, 13.344]], "S": [[0.39, 6.007, 8.977], [13.442, 11.853, 9.958], [3.338, 13.816, 4.89], [10.314, 5.04, 10.491], [1.042, 2.726, 7.272], [6.057, 7.729, 7.209], [6.8, 10.712, 12.283], [12.698, 14.426, 4.662], [4.612, 6.858, 10.501], [2.913, 8.355, 7.426], [3.833, 0.242, 1.503], [4.222, 11.497, 2.106], [9.37, 0.125, 6.404], [0.77, 12.879, 2.427], [10.339, 11.087, 12.136], [1.558, 7.018, 12.552], [5.061, 10.941, 9.459], [1.332, 1.848, 3.679], [7.159, 5.288, 12.479], [3.682, 4.759, 7.697], [13.517, 0.092, 7.779], [13.201, 2.999, 10.085], [0.84, 0.365, 11.049], [4.047, 4.907, 14.247], [8.573, 13.828, 13.805], [1.08, 9.18, 10.342], [3.652, 7.98, 0.871], [8.038, 13.182, 9.801]], "Se": [[1.901, 9.236, 4.0], [6.348, 2.08, 14.415], [6.902, 13.411, 3.788], [0.987, 5.858, 5.248], [8.492, 3.787, 5.229], [5.09, 10.729, 5.829], [13.165, 1.254, 1.009], [11.548, 3.26, 6.962], [9.639, 0.877, 2.725], [8.15, 8.259, 10.212], [4.37, 3.04, 11.053], [12.085, 8.234, 10.283], [0.549, 3.476, 12.998], [5.757, 14.198, 7.463], [3.548, 10.301, 12.762], [5.101, 13.956, 11.908]], "Te": [[6.127, 8.489, 3.655], [8.19, 10.863, 6.797], [4.716, 4.713, 4.229], [10.719, 11.502, 7.956], [14.424, 9.795, 0.353], [6.27, 6.104, 2.404], [1.931, 12.466, 7.655], [10.356, 11.481, 3.998], [12.525, 7.584, 3.299], [11.227, 0.418, 10.798], [2.052, 12.279, 12.208], [1.21, 5.641, 1.909], [11.647, 12.066, 1.606], [10.38, 7.399, 13.626], [9.684, 4.671, 1.465], [7.786, 8.045, 14.274], [8.37, 10.372, 1.125], [13.67, 9.187, 6.733], [2.337, 1.276, 14.286], [8.055, 1.901, 10.638], [6.386, 2.595, 4.311], [10.343, 2.949, 13.855], [7.191, 4.41, 8.559], [9.903, 7.27, 6.723], [12.782, 5.297, 1.599], [12.416, 3.68, 4.557]]}}, "structure_relaxed_by_dft": {"cubic_cell_side_angstrom": 14.466, "positions_angstrom": {"Ge": [[4.978, 12.15, 4.084], [10.17, 12.516, 10.545], [1.701, 5.201, 13.804], [12.895, 6.517, 5.536], [0.059, 8.318, 2.255], [9.976, 3.169, 3.475], [8.804, 4.042, 11.932], [5.743, 5.051, 10.764], [10.13, 7.266, 11.243], [4.596, 12.098, 7.699], [3.575, 9.127, 2.762], [13.348, 13.991, 2.543], [1.299, 11.421, 9.943], [0.824, 2.576, 1.564], [1.049, 2.769, 10.418], [13.601, 14.134, 9.843], [10.588, 14.157, 4.53], [6.332, 12.255, 10.838], [13.441, 2.389, 7.835], [4.312, 2.885, 13.443], [2.003, 8.754, 13.864], [2.357, 14.263, 2.956], [7.929, 7.012, 8.487], [4.334, 6.927, 8.251], [11.565, 8.816, 8.276], [1.01, 8.158, 8.5], [1.487, 5.029, 7.233], [7.07, 0.696, 12.632], [7.684, 13.218, 6.106], [8.507, 11.741, 13.432]], "S": [[0.517, 6.032, 9.002], [13.548, 11.886, 9.93], [3.566, 13.74, 4.777], [10.287, 5.127, 10.605], [1.128, 2.82, 7.255], [6.182, 7.888, 7.384], [6.789, 10.772, 12.403], [12.751, 0.307, 4.585], [4.532, 6.926, 10.492], [2.951, 8.482, 7.438], [3.794, 14.386, 1.24], [4.366, 11.184, 2.167], [9.44, 0.127, 6.453], [0.749, 12.762, 2.646], [10.365, 11.124, 12.289], [1.498, 6.975, 12.517], [5.118, 10.917, 9.53], [1.552, 1.744, 3.583], [7.086, 5.387, 12.55], [3.751, 4.927, 7.422], [13.581, 0.141, 7.659], [13.198, 2.991, 9.964], [0.941, 0.381, 10.898], [3.867, 4.86, 14.371], [8.557, 13.927, 13.832], [1.219, 9.228, 10.433], [3.413, 7.848, 0.924], [8.12, 13.21, 9.897]], "Se": [[1.498, 9.386, 3.859], [6.336, 2.133, 14.403], [7.104, 13.167, 3.776], [0.863, 5.992, 5.188], [8.495, 4.035, 5.189], [5.24, 10.61, 5.895], [13.351, 1.19, 0.897], [11.654, 3.316, 6.711], [9.567, 0.953, 2.755], [8.203, 8.377, 10.405], [4.305, 3.143, 11.071], [12.168, 8.28, 10.48], [0.51, 3.363, 12.95], [5.876, 14.106, 7.443], [3.513, 10.274, 12.88], [5.123, 14.032, 11.821]], "Te": [[5.34, 7.825, 4.158], [8.266, 10.803, 6.977], [4.878, 3.682, 3.041], [10.789, 11.427, 8.06], [14.28, 9.859, 0.167], [6.299, 5.908, 2.429], [2.043, 12.441, 7.642], [10.737, 11.582, 4.157], [12.263, 8.21, 3.462], [11.295, 0.419, 10.706], [2.079, 12.273, 12.273], [0.767, 5.634, 1.819], [11.663, 12.204, 1.648], [10.363, 7.373, 13.825], [9.307, 4.579, 1.375], [7.822, 8.172, 0.014], [8.451, 10.525, 1.24], [13.739, 9.212, 6.857], [2.353, 1.182, 14.146], [8.037, 1.979, 10.566], [6.485, 2.573, 5.093], [10.143, 2.867, 13.819], [7.145, 4.526, 8.625], [10.097, 7.037, 6.996], [12.565, 5.071, 1.291], [12.446, 3.971, 4.086]]}}, "run_times": ["melt and quench on a learned NEP in LAMMPS, and an anneal on PET-MAD-S 1.6, 6 runs (100 atoms): 1,088 to 1,120 s each on 4 vCPUs (AMD EPYC).", "r²SCAN+rVV10 relaxation in VASP, 6 runs (100 atoms): 796 to 1,844 s each on 16 vCPUs (AMD EPYC, Intel Xeon).", "r²SCAN response to a field in VASP, 3 runs (100 atoms): 1,380 to 3,245 s each on 16 vCPUs (AMD EPYC, Intel Xeon).", "r²SCAN+rVV10 force constants in VASP, 3 runs (100 atoms): 660 to 871 s each on 16 vCPUs (AMD EPYC, Intel Xeon).", "r²SCAN+rVV10 elastic constants in VASP, 6 runs (100 atoms): 1,199 to 1,787 s each on 16 vCPUs (AMD EPYC, Intel Xeon).", "HSE06 levels in VASP, 4 runs (100 atoms): 194 to 232 s each on 16 vCPUs (AMD EPYC, Intel Xeon).", "r²SCAN optical spectrum in VASP, 4 runs (100 atoms): 461 to 1,693 s each on 16 vCPUs (AMD EPYC, Intel Xeon).", "r²SCAN response to a field in VASP, with no result: 7,849 s on 16 vCPUs (AMD EPYC)."]}